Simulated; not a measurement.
{"formula": "ZnCr2O7", "space_group": "P2_1", "property": "spin–orbit splittings at the band edges", "method": {"name": "r²SCAN with spin–orbit coupling", "program": "dft", "known_error": "In our tests on 11 semiconductors with no atom heavier than tellurium, r²SCAN's split-off energies were typically 5% under the measured ones (in Carrier and Wei, arXiv:cond-mat/0403409), while its gaps are usually too narrow, and its spin splittings have had only one test against measurement (Sakano et al., arXiv:1205.3005)."}, "notes": ["The bands, and so the gap, were made self-consistent with spin–orbit coupling, with no atom moved.", "Coordinates of k are in the reciprocal axes of the conventional cell.", "The remaining notes are on the crystal's structure and ground state.", "In a chromate or an alkali metal's vanadate, the gap in r²SCAN can be too wide, as four were by 15 to 23% in our tests."], "caution": "The crystal's structure or ground state is in some doubt; see the notes after the results.", "structure": {"cell": {"a": 6.344, "b": 8.039, "c": 6.43, "beta": 102.32}, "sites": [["Zn", "2a", -0.0373, 0, 0.3505], ["Cr", "2a", 0.0721, 0.9154, 0.8497], ["Cr", "2a", 0.4414, 0.9986, 0.2565], ["O", "2a", 0.0547, 0.7337, 0.7392], ["O", "2a", 0.0014, 0.0565, 0.668], ["O", "2a", 0.0742, 0.4267, -0.0243], ["O", "2a", 0.2636, 0.9302, 0.3863], ["O", "2a", 0.3234, 0.4094, 0.6625], ["O", "2a", 0.3353, 0.9484, 0.9877], ["O", "2a", 0.4612, 0.1923, 0.2747]], "relaxed_in": "r²SCAN", "starting_structure": "a calculated one from the Alexandria database"}, "values": {"r²SCAN_gap_without_the_coupling_eV": 2.53, "r²SCAN_gap_with_the_coupling_eV": 2.52, "valence_top_at": "near k = (0.5, 0, −0.25)", "conduction_bottom_at": "zone-boundary point k = (0, 0, 0.5)", "valence_spin_splitting_meV": 5, "conduction_spin_splitting_meV": 0, "conduction_spin_splitting_coefficient_α_eV_Å": "under 0.05"}, "ground_state": {"method": "r²SCAN", "program": "dft", "energy_above_hull_meV_per_atom": 49, "magnetic_order": "none"}, "notes_on_the_results": {"notes": ["Without the coupling, neither edge is a threefold level that lies clear of the other bands, so no split-off energy is given.", "Spins at the valence edge: the band's two branches lie 5.1 meV apart. The edge is a valley away from the k-points at which time reversal makes them meet, so it has no linear coefficient. Of such points the band comes nearest to the edge at the zone-boundary point k = (0.5, 0, −0.5), 35 meV lower, near which its branches part by 2αk, with α of 0.08 eV Å roughly along [0 0 1] and next to nothing across it.", "Spins at the conduction edge: the band's two branches lie within 1 meV of each other. Near the zone-boundary point k = (0, 0, 0.5) they have no splitting that is linear in k, or one with a coefficient under 0.05 eV Å. The fit gives about 0.018, which is too small to be resolved here.", "The remaining notes are on the crystal's structure and ground state.", "The crystal's relaxation moved far from the starting structure."]}, "run_times": {"this_property": ["r²SCAN+SOC single point with band energies (20 atoms, 36 k-points, with a search for the band edges over many further k-points): 74 s on 16 vCPUs (AMD EPYC)."]}}